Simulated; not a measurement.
{"formula": "CaAg4As2", "space_group": "R-3m", "property": "electric field gradients and quadrupole couplings", "method": {"name": "r²SCAN", "program": "dft", "known_error": "In our tests on 74 crystals, 83 quadrupole couplings of various elements lay typically 10% from the measured ones, and within 25% four times in five, though small ones can be far off."}, "notes": ["The gradients are for atoms at rest. Vzz is the tensor's principal value of largest size. A coupling is the size of eQVzz/h, for the isotope's tabulated quadrupole moment Q (Stone, IAEA, INDC(NDS)-0833, 2021). A site's number counts its element's sites in the structure's order."], "caution": "Some of these results are doubtful; see the notes after them.", "values": {"sites": {"Ca": {"Vzz_1e21_V_per_m2": -0.03}, "Ag1": {"Vzz_1e21_V_per_m2": -2.0, "asymmetry": 0.0}, "Ag2": {"Vzz_1e21_V_per_m2": 11.4, "asymmetry": 0.0}, "As": {"Vzz_1e21_V_per_m2": 3.42, "asymmetry": 0.0, "Vzz_axis": "along c (towards a neighbouring Ag)", "isotope": "75As", "quadrupole_coupling_size_MHz": 25.7, "highest_NQR_line_MHz": 12.8}}}, "structure": {"cell": {"a": 4.542, "c": 23.365}, "sites": [["Ca", "3a", 0, 0, 0], ["Ag", "6c", 0, 0, 0.1456], ["Ag", "6c", 0, 0, 0.4275], ["As", "6c", 0, 0, 0.2613]], "relaxed_in": "r²SCAN", "starting_structure": "a guess, made by putting other elements into another crystal's structure, and relaxing or resizing it with learned potentials"}, "ground_state": {"method": "r²SCAN", "program": "dft", "energy_above_hull_meV_per_atom": 36, "magnetic_order": "none"}, "notes_on_the_results": {"notes": ["By Löwdin's projections, As's p orbital along the axis of Vzz holds 1.38 electrons, and the two across it 1.42 each on average. These counts move charge from anions to cations, so they compare only between sites with like neighbours, and to about 0.03 electron. In our tests an imbalance of under 0.2 electron followed the gradient poorly.", "At Ca, Ag1 and Ag2, a coarser mesh of k-points may change the gradient by up to a quarter, or by 0.04 × 10²¹ V/m² where it is small.", "At Ca the asymmetry comes out as 0.00, and 43Ca's coupling and highest NQR line as 0.03 and 0.006 MHz. Only Vzz is given as a value, and it shows only that the gradient is near zero, since in a metal so small a one may be mostly the k-mesh's noise."]}, "run_times": {"this_property": ["r²SCAN single point with electric field gradients (7 atoms, 2,916 k-points): 11 s on 16 vCPUs (AMD EPYC).", "r²SCAN single point with electric field gradients (7 atoms, 1,372 k-points): 22 s on 4 vCPUs (AMD EPYC).", "r²SCAN single point (7 atoms, 784 k-points): 21 s on 4 vCPUs (AMD EPYC).", "Together these used 5.8 vCPU-minutes."]}}